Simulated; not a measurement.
{"formula": "Pu3Sb", "space_group": "Pm-3m", "property": "plasma frequency and Fermi velocity", "method": {"name": "r²SCAN+rVV10", "program": "The DFT code and BoltzTraP2 26.3.1", "known_error": "In our tests on 28 metals, its plasma frequencies missed the measured ones by 13% in the median and were mostly too high, most of all in the magnets Fe and FeSn, at 1.7 and 2.6 times the measured."}, "notes": ["BoltzTraP2 interpolated the bands from 182 irreducible k-points. The sums over the Fermi surface are at 300 K, without spin–orbit coupling. The plasma frequency is Drude's, unscreened. All electrons are taken to have one mean free path λ, which isn't calculated. Correlations that make electrons heavier are left out.", "In reality an actinide's 5f bands are much changed by spin–orbit coupling and by correlation, which are left out, so these figures are only a rough guide wherever those bands reach the Fermi level.", "These are the figures of the magnetic order that is given, and can change much with that order.", "The remaining notes are on the crystal's structure and ground state.", "A partly filled 5f shell has several states in r²SCAN, and a calculation can end in one that is up to 0.1 eV per atom above the lowest, with another gap and another ranking of the magnetic orders. In our tests, r²SCAN's volumes for metals with moments on plutonium ran from 6% too small to 10% too large.", "The ground state's moments on plutonium are the spins alone, without the orbital moments that spin–orbit coupling brings. The real moments on plutonium, and their order, may be quite different, and in many such metals they vanish.", "DFT can miss strong correlation in the 5f bands of plutonium, so the real states at the Fermi level may be quite different.", "r²SCAN+rVV10 can give a metal moments that are too large, or that the real one lacks, and can choose the wrong order."], "caution": "The crystal's structure or ground state is in some doubt; see the notes after the results.", "values": {"plasma_frequency_eV": 3.13, "rms_fermi_velocity_1e5_m_per_s": 1.71, "resistivity_times_mean_free_path_1e-16_ohm_m2": 13.8, "spin_polarisation_of_current_percent": -45}, "structure": {"cell": {"a": 4.73}, "sites": [["Pu", "3c", 0, 0.5, 0.5], ["Sb", "1a", 0, 0, 0]], "relaxed_in": "r²SCAN+rVV10", "starting_structure": "a calculated one from the Alexandria database"}, "ground_state": {"method": "r²SCAN+rVV10", "program": "dft", "energy_above_hull_meV_per_atom": 0, "magnetic_order": "ferromagnetic"}, "notes_on_the_results": {"notes": ["The mean plasma frequency is 1.65 eV for the majority spin and 2.66 eV for the minority spin, which add in squares. In these sums the two spins have 3.17 and 0.21 states per eV and atom, with root-mean-square velocities of 0.93 and 5.82 × 10⁵ m/s. With one relaxation time, the current's spin polarisation is 45%, in favour of the minority spin.", "The remaining notes are on the crystal's structure and ground state.", "Spin–orbit coupling takes the ground state's density of states at the Fermi level from 3.00 to 1.58 per eV per atom. So large a change may come from a sharp peak, and is then unreliable."]}, "run_times": {"this_property": ["r²SCAN+rVV10 single point with band energies (4 atoms, 2,048 k-points, bands at 40 k-points, spin-polarised): 2.2 min on 4 vCPUs (Intel Xeon).", "r²SCAN+rVV10 single point with band energies, 4 runs (4 atoms, 2,048 k-points, spin-polarised): from 14 s (bands at 182 k-points) to 55 s (bands at 320 k-points) on 16 vCPUs, summing to 2.3 min.", "BoltzTraP2, band interpolation and Boltzmann transport, 3 runs (4 atoms, 17 bands): from 13 s (40 irreducible k-points) to 15 s (182 irreducible k-points) on 4 vCPUs (AMD EPYC), summing to 41 s.", "Together these used 49 vCPU-minutes."]}}